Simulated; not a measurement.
{"material": "amorphous Hf₀.₇Ta₀.₃O₂.₁₅ on monolayer MoS₂", "family": "amorphous insulators on monolayer channels", "design": {"channel": "MoS2", "host": "Hf", "guest": "Ta", "share": 0.3, "nitrogen": 0}, "what": "one periodic stack of amorphous Hf₀.₇Ta₀.₃O₂.₁₅ and monolayer MoS₂, with two interfaces", "formula": "Hf24Mo12Ta10H8O77S24", "method": "A stack is periodic, with one perfect trigonal prismatic sheet of 12 formula units between the two faces of a film of the insulator. The film was melted and quenched alone by the learned potential PET-MAD, with every mass set to 25 u, and four hydrogens on each face, which extra anions balance (two H₂O in an oxide). Restraints kept it within 21 Å, the anions apart, and each hydrogen on an anion near its face. That potential, with D3's dispersion, laid the sheet on the film and set the stack's height. Then r²SCAN+rVV10 relaxed its atoms for up to about eight steps at Γ, and r²SCAN at one other k-point lined up the sheet and the film's middle by the potentials at their atoms. The insulator's edges are medians over 6 cells of the glass alone, which PET-MAD quenched and r²SCAN relaxed. They are from PBE0 with 1/ε∞ of exact exchange, in one snapshot of PET-MAD's zero-point and 300 K vibrations. The sheet is cut from the 2H crystal, as r²SCAN+rVV10 relaxes that. Its edges are the free sheet's in HSE06, each moved as spin–orbit coupling moves r²SCAN's. The code is our DFT code, but for the crystal, the spin–orbit shifts and the glass's ε∞, which are VASP's.", "check_against_measurements": {"summary": "This method failed its check, against 20 barriers for holes by photoemission on MoS₂ and WS₂ of one or more layers. A change of insulator was 1.31 eV off (root mean square), where 0.5 was allowed and predicting no change gives 1.28. The values were 1.0 eV off, and the worst, one each of TiO₂ and ZnO, 2.5 eV. Three changes of channel on silica were 0.95 eV off, against 0.57. Six conduction edges by internal photoemission were from 0.4 eV too low to 1.4 eV too high. These figures are from before hydrogen was tethered to the anions in the melt. The channel's gap, which the barrier for electrons subtracts, is unchecked, as are the density, the permittivity and the bonds.", "properties": {}}, "caveats": ["The barriers rest on the dipoles of the film's faces, which the potential and the assumed amount of hydrogen set, and the standard errors leave that out. The potential feels no long-range field, and nothing keeps a film unpolarised. So a stack's barriers are for the film's middle, between faces whose own can differ by 2 eV. An insulator that is grown on a sheet may meet it quite differently, and its screening of the sheet's gap isn't included.", "A stack has a gap if r²SCAN gives it over 0.3 eV at its one k-point. The others are averaged in, and the mean is unsound if they are the majority.", "By our own rule, a cell is partly crystallised if its cations' strongest Bragg peak is over half a perfect crystal's. Glassy ones have 0.15 to 0.4 of it, and some lie between.", "The hybrid's gaps of these glasses can miss those of real films by about 2 eV either way. Silica's is 9.9 eV against a measured 8.9 (Afanas'ev and Stesmans, 2000).", "The quick quench leaves defects in some films, such as molecules of water, or silicon with under four anions."], "against_photoemission": "This very pair wasn't compared. In the check's HfO₂ on multilayer MoS₂, the barrier for holes is 0.19 eV above the median of 2 series of measurements (whose values span 0.2 eV). This design may miss by another amount.", "this_stack": {"electron_barrier_ev": 1.578, "hole_barrier_ev": 2.1, "r2scan_gap_at_one_k_point_ev": 2.131}, "mean_of_all_stacks": {"electron_barrier_ev": 1.835, "hole_barrier_ev": 1.841, "percent_with_a_gap": 100.0}, "partly_crystallised": false, "strongest_bragg_peak_of_the_cations": 0.379, "closest_pair_across_without_hydrogen": {"atoms": "S–O", "angstrom": 2.89}, "hydrogens_on_no_anion": 0, "oxygens_with_two_or_more_hydrogens": 1, "quench_ps": 14.7, "structure_from_learned_potential": {"lattice_angstrom": [[11.0, 0.0, 0.0], [-5.5, 9.526, 0.0], [0.0, 0.0, 25.921]], "sites_fractional": [["Mo", 0.1592, 0.6704, 0.0609], ["S", 0.8254, 0.3358, 0.0006], ["S", 0.8232, 0.3347, 0.12], ["Mo", 0.3264, 0.0038, 0.0611], ["S", 0.9929, 0.6704, 0.0008], ["S", 0.9919, 0.6707, 0.1203], ["Mo", 0.1591, 0.1701, 0.0614], ["S", 0.8254, 0.8377, 0.0015], ["S", 0.8254, 0.8366, 0.1207], ["Mo", 0.3263, 0.5041, 0.0611], ["S", 0.9926, 0.1696, 0.0013], ["S", 0.9916, 0.1702, 0.1212], ["Mo", 0.4929, 0.8366, 0.0608], ["S", 0.1595, 0.5034, 0.0012], ["S", 0.1588, 0.5036, 0.1208], ["Mo", 0.4929, 0.3369, 0.0609], ["S", 0.1607, 0.0049, 0.0015], ["S", 0.1596, 0.0033, 0.1212], ["Mo", 0.6584, 0.6702, 0.0605], ["S", 0.3256, 0.337, 0.0013], ["S", 0.3267, 0.338, 0.1211], ["Mo", 0.8253, 0.0036, 0.0611], ["S", 0.4918, 0.6699, 0.0008], ["S", 0.4928, 0.6706, 0.1208], ["Mo", 0.658, 0.1685, 0.0603], ["S", 0.3262, 0.8374, 0.0011], ["S", 0.3262, 0.837, 0.1208], ["Mo", 0.8252, 0.5031, 0.0605], ["S", 0.4917, 0.1697, 0.0008], ["S", 0.4932, 0.1704, 0.1208], ["Mo", 0.9929, 0.8374, 0.0608], ["S", 0.6588, 0.5034, 0.0006], ["S", 0.66, 0.5054, 0.1201], ["Mo", 0.9918, 0.336, 0.0609], ["S", 0.6592, 0.0025, 0.0008], ["S", 0.6586, 0.0035, 0.1208], ["O", 0.8171, 0.9853, 0.3105], ["Hf", 0.7141, 0.0079, 0.6654], ["O", 0.969, 0.6116, 0.4996], ["O", 0.2311, 0.4854, 0.7339], ["Hf", 0.6356, 0.2138, 0.5616], ["O", 0.9866, 0.8626, 0.896], ["O", 0.5419, 0.2936, 0.6158], ["O", 0.2539, 0.5535, 0.3483], ["Ta", 0.8276, 0.4912, 0.7488], ["Hf", 0.8083, 0.4625, 0.2678], ["Hf", 0.3766, 0.298, 0.5819], ["Ta", 0.6902, 0.7622, 0.7439], ["O", 0.1762, 0.6237, 0.4351], ["Hf", 0.3595, 0.989, 0.4897], ["O", 0.5032, 0.6402, 0.7682], ["O", 0.0985, 0.5449, 0.5826], ["O", 0.6152, 0.8798, 0.6006], ["Hf", 0.7134, 0.5942, 0.3804], ["O", 0.6656, 0.3974, 0.4041], ["O", 0.5261, 0.823, 0.3566], ["O", 0.2482, 0.7952, 0.5288], ["O", 0.9376, 0.4148, 0.767], ["Hf", 0.2378, 0.9028, 0.703], ["O", 0.525, 0.524, 0.3521], ["O", 0.5749, 0.8501, 0.7159], ["O", 0.4622, 0.1426, 0.3377], ["O", 0.7498, 0.295, 0.309], ["O", 0.8742, 0.6236, 0.8031], ["O", 0.8368, 0.3409, 0.5934], ["O", 0.6881, 0.4033, 0.5234], ["Ta", 0.1253, 0.5994, 0.5058], ["Ta", 0.955, 0.5086, 0.6344], ["O", 0.3687, 0.6438, 0.5407], ["O", 0.3556, 0.2928, 0.4252], ["Hf", 0.9572, 0.2689, 0.5598], ["O", 0.7588, 0.7968, 0.3973], ["Hf", 0.919, 0.2119, 0.4469], ["Hf", 0.3331, 0.4323, 0.3799], ["O", 0.0959, 0.9705, 0.3524], ["O", 0.8762, 0.6234, 0.5996], ["O", 0.1428, 0.7602, 0.8442], ["Hf", 0.0378, 0.1114, 0.3158], ["O", 0.9374, 0.0576, 0.404], ["O", 0.7171, 0.0866, 0.4041], ["O", 0.1951, 0.9889, 0.4477], ["O", 0.1457, 0.2964, 0.5905], ["O", 0.7732, 0.1969, 0.5119], ["O", 0.8311, 0.1457, 0.7201], ["O", 0.8883, 0.8266, 0.4979], ["O", 0.808, 0.8826, 0.6872], ["O", 0.8124, 0.8413, 0.7983], ["O", 0.6451, 0.3471, 0.7575], ["O", 0.8172, 0.6181, 0.3133], ["O", 0.7809, 0.4157, 0.6769], ["O", 0.8864, 0.3482, 0.4011], ["Hf", 0.5302, 0.3463, 0.4692], ["O", 0.3892, 0.0927, 0.7109], ["O", 0.9425, 0.7219, 0.4005], ["O", 0.0152, 0.2841, 0.3086], ["O", 0.3025, 0.8541, 0.641], ["O", 0.9946, 0.6546, 0.6911], ["O", 0.6634, 0.6788, 0.5561], ["O", 0.109, 0.2282, 0.6902], ["O", 0.432, 0.4286, 0.5198], ["O", 0.4114, 0.5994, 0.4349], ["O", 0.0414, 0.2174, 0.7985], ["O", 0.0675, 0.0742, 0.245], ["O", 0.1356, 0.9449, 0.7762], ["Ta", 0.3729, 0.6763, 0.7281], ["O", 0.0631, 0.8097, 0.2575], ["O", 0.637, 0.405, 0.2286], ["Hf", 0.4052, 0.8142, 0.5867], ["Hf", 0.7963, 0.6184, 0.5254], ["Ta", 0.3401, 0.7428, 0.3906], ["O", 0.2868, 0.7771, 0.7508], ["Hf", 0.8933, 0.7599, 0.657], ["Hf", 0.9757, 0.8191, 0.8245], ["Ta", 0.5104, 0.6381, 0.4998], ["O", 0.0318, 0.4152, 0.6702], ["O", 0.4409, 0.1904, 0.5259], ["Hf", 0.9829, 0.9033, 0.4313], ["Hf", 0.2278, 0.4283, 0.653], ["O", 0.0154, 0.5572, 0.319], ["O", 0.2229, 0.1066, 0.5937], ["O", 0.4831, 0.1474, 0.4354], ["O", 0.0779, 0.9309, 0.6757], ["O", 0.2452, 0.242, 0.3368], ["O", 0.3902, 0.4052, 0.6448], ["O", 0.4098, 0.8784, 0.4418], ["Hf", 0.0615, 0.0836, 0.6311], ["Ta", 0.7187, 0.9308, 0.3708], ["O", 0.2454, 0.8131, 0.353], ["Hf", 0.0451, 0.7547, 0.3295], ["Hf", 0.573, 0.2429, 0.686], ["Hf", 0.7818, 0.9093, 0.5473], ["Hf", 0.6477, 0.2208, 0.374], ["Hf", 0.3064, 0.1191, 0.38], ["O", 0.1125, 0.336, 0.4072], ["O", 0.8745, 0.0932, 0.61], ["Ta", 0.0442, 0.4215, 0.3551], ["O", 0.6241, 0.1215, 0.6446], ["O", 0.9185, 0.8902, 0.5973], ["O", 0.0467, 0.3909, 0.4976], ["O", 0.3593, 0.6492, 0.6556], ["Ta", 0.0095, 0.2873, 0.7434], ["O", 0.6482, 0.5737, 0.4623], ["O", 0.9358, 0.1008, 0.5111], ["O", 0.7425, 0.6363, 0.7144], ["O", 0.495, 0.0018, 0.5486], ["O", 0.6312, 0.8333, 0.4907], ["O", 0.9462, 0.4932, 0.2138], ["H", 0.5408, 0.3505, 0.2391], ["H", 0.0585, 0.8865, 0.2414], ["H", 0.1438, 0.1309, 0.2222], ["H", 0.0423, 0.5642, 0.2191], ["H", 0.1459, 0.0355, 0.768], ["H", 0.2046, 0.765, 0.8161], ["H", 0.9398, 0.8708, 0.926], ["H", 0.1983, 0.798, 0.875]]}, "structure_after_r2scan": {"lattice_angstrom": [[11.0, 0.0, 0.0], [-5.5, 9.526, 0.0], [0.0, 0.0, 25.921]], "sites_fractional": [["Mo", 0.1363, 0.6895, 0.0604], ["S", 0.8032, 0.3565, 0.9997], ["S", 0.8012, 0.3545, 0.1199], ["Mo", 0.3036, 0.0233, 0.0602], ["S", 0.9698, 0.689, 0.0002], ["S", 0.9694, 0.6893, 0.1207], ["Mo", 0.1365, 0.1901, 0.0605], ["S", 0.8037, 0.857, 0.0001], ["S", 0.8029, 0.8561, 0.1203], ["Mo", 0.3035, 0.5232, 0.0599], ["S", 0.9702, 0.1901, 0.0001], ["S", 0.9695, 0.1901, 0.1208], ["Mo", 0.47, 0.8562, 0.0599], ["S", 0.1362, 0.523, 0.9999], ["S", 0.1372, 0.5229, 0.1201], ["Mo", 0.47, 0.3565, 0.0601], ["S", 0.1372, 0.024, 0.0004], ["S", 0.1369, 0.0229, 0.1205], ["Mo", 0.6363, 0.6895, 0.0598], ["S", 0.3029, 0.356, 0.9999], ["S", 0.3038, 0.3571, 0.1205], ["Mo", 0.8035, 0.0236, 0.0602], ["S", 0.4697, 0.6895, 0.9996], ["S", 0.4702, 0.6898, 0.1202], ["Mo", 0.6361, 0.1894, 0.0597], ["S", 0.3026, 0.8562, 0.9998], ["S", 0.3037, 0.8564, 0.1204], ["Mo", 0.8028, 0.5226, 0.0603], ["S", 0.4693, 0.1897, 0.9997], ["S", 0.4703, 0.19, 0.1204], ["Mo", 0.9702, 0.8561, 0.0603], ["S", 0.6366, 0.5227, 0.9997], ["S", 0.6364, 0.5239, 0.1202], ["Mo", 0.9694, 0.3563, 0.0602], ["S", 0.6368, 0.0228, 0.9997], ["S", 0.6363, 0.0231, 0.1202], ["O", 0.8228, 0.9778, 0.3115], ["Hf", 0.7203, 0.0014, 0.6656], ["O", 0.9805, 0.6032, 0.5035], ["O", 0.235, 0.4829, 0.7295], ["Hf", 0.6407, 0.2088, 0.5627], ["O", 0.9772, 0.862, 0.8955], ["O", 0.5484, 0.2924, 0.6174], ["O", 0.2585, 0.5463, 0.3501], ["Ta", 0.8402, 0.4855, 0.7489], ["Hf", 0.8161, 0.4561, 0.2673], ["Hf", 0.3827, 0.2947, 0.5826], ["Ta", 0.6947, 0.7524, 0.743], ["O", 0.1882, 0.6179, 0.4385], ["Hf", 0.3659, 0.9834, 0.4908], ["O", 0.5059, 0.631, 0.7656], ["O", 0.1202, 0.5395, 0.5876], ["O", 0.6216, 0.8749, 0.6001], ["Hf", 0.7197, 0.5858, 0.3799], ["O", 0.6726, 0.3906, 0.4044], ["O", 0.5339, 0.8161, 0.3581], ["O", 0.2553, 0.7905, 0.5309], ["O", 0.9494, 0.4077, 0.7663], ["Hf", 0.2465, 0.9013, 0.7048], ["O", 0.5309, 0.5154, 0.3524], ["O", 0.5806, 0.8449, 0.7155], ["O", 0.467, 0.1358, 0.339], ["O", 0.7571, 0.2906, 0.31], ["O", 0.8912, 0.6216, 0.8021], ["O", 0.8448, 0.34, 0.5917], ["O", 0.6951, 0.3976, 0.5236], ["Ta", 0.1378, 0.5913, 0.5082], ["Ta", 0.9616, 0.5021, 0.634], ["O", 0.3747, 0.6395, 0.5393], ["O", 0.3635, 0.2876, 0.4259], ["Hf", 0.9597, 0.2571, 0.5607], ["O", 0.7687, 0.7891, 0.397], ["Hf", 0.9254, 0.2054, 0.4473], ["Hf", 0.3389, 0.4236, 0.3799], ["O", 0.0989, 0.962, 0.353], ["O", 0.8829, 0.6161, 0.5999], ["O", 0.154, 0.7671, 0.8483], ["Hf", 0.0431, 0.1024, 0.3153], ["O", 0.9417, 0.0494, 0.4056], ["O", 0.7244, 0.0813, 0.4046], ["O", 0.2019, 0.9825, 0.4484], ["O", 0.151, 0.2864, 0.5882], ["O", 0.7764, 0.188, 0.5133], ["O", 0.8402, 0.1348, 0.7206], ["O", 0.8974, 0.8198, 0.4983], ["O", 0.8105, 0.8717, 0.6861], ["O", 0.8145, 0.8301, 0.7978], ["O", 0.6577, 0.3417, 0.7582], ["O", 0.8249, 0.6111, 0.3132], ["O", 0.7901, 0.4089, 0.6771], ["O", 0.8937, 0.3427, 0.4021], ["Hf", 0.5376, 0.3402, 0.4694], ["O", 0.3985, 0.0901, 0.7127], ["O", 0.9506, 0.7121, 0.4016], ["O", 0.0223, 0.2758, 0.3089], ["O", 0.3139, 0.856, 0.6428], ["O", 0.0023, 0.6467, 0.691], ["O", 0.6721, 0.6728, 0.5561], ["O", 0.1199, 0.2258, 0.6879], ["O", 0.4405, 0.4247, 0.5199], ["O", 0.4204, 0.5936, 0.4347], ["O", 0.0583, 0.2113, 0.7962], ["O", 0.0768, 0.0669, 0.2458], ["O", 0.1393, 0.9425, 0.7769], ["Ta", 0.379, 0.6731, 0.7266], ["O", 0.0778, 0.8084, 0.2594], ["O", 0.6469, 0.3976, 0.2273], ["Hf", 0.41, 0.8094, 0.5875], ["Hf", 0.805, 0.612, 0.5251], ["Ta", 0.3496, 0.7362, 0.3922], ["O", 0.2941, 0.7737, 0.7515], ["Hf", 0.9004, 0.7536, 0.6569], ["Hf", 0.9808, 0.8152, 0.8253], ["Ta", 0.5184, 0.6317, 0.4996], ["O", 0.0277, 0.3959, 0.6687], ["O", 0.4469, 0.186, 0.5267], ["Hf", 0.989, 0.894, 0.4312], ["Hf", 0.2293, 0.4326, 0.6472], ["O", 0.0223, 0.549, 0.3185], ["O", 0.2346, 0.1016, 0.5965], ["O", 0.4907, 0.1411, 0.4366], ["O", 0.0841, 0.9234, 0.6762], ["O", 0.2491, 0.2339, 0.3384], ["O", 0.3928, 0.4096, 0.6423], ["O", 0.4171, 0.8723, 0.4432], ["Hf", 0.0706, 0.0776, 0.6316], ["Ta", 0.7276, 0.9247, 0.3722], ["O", 0.2515, 0.804, 0.3552], ["Hf", 0.0522, 0.7464, 0.3303], ["Hf", 0.5817, 0.2398, 0.6869], ["Hf", 0.788, 0.9016, 0.5479], ["Hf", 0.6532, 0.2137, 0.3744], ["Hf", 0.3113, 0.112, 0.381], ["O", 0.1176, 0.3292, 0.4083], ["O", 0.8809, 0.0854, 0.6109], ["Ta", 0.0491, 0.4134, 0.3551], ["O", 0.634, 0.1197, 0.6453], ["O", 0.9267, 0.884, 0.5974], ["O", 0.0535, 0.384, 0.4999], ["O", 0.3684, 0.6511, 0.6537], ["Ta", 0.0204, 0.2792, 0.7417], ["O", 0.6565, 0.568, 0.4623], ["O", 0.9396, 0.0932, 0.5118], ["O", 0.7509, 0.6282, 0.7145], ["O", 0.5003, 0.9975, 0.5499], ["O", 0.641, 0.8269, 0.4899], ["O", 0.9532, 0.4866, 0.2133], ["H", 0.5486, 0.3348, 0.2329], ["H", 0.0735, 0.8823, 0.2409], ["H", 0.1006, 0.1086, 0.2121], ["H", 0.0518, 0.552, 0.217], ["H", 0.1549, 0.0368, 0.7719], ["H", 0.2133, 0.7663, 0.8203], ["H", 0.9258, 0.8675, 0.9246], ["H", 0.2126, 0.8124, 0.8779]]}, "definitions": "The barrier for holes is the channel's valence edge less the insulator's, and that for electrons is the insulator's conduction edge less the channel's. By our own rule, the glass's valence edge passes over one filled level for every 20 anions, which in oxides usually puts it 0.2 to 0.7 eV under the highest, and with nitrogen can put it further. Its conduction edge passes over up to as many empty levels that are spread over fewer than ten atoms.", "run_times": ["r²SCAN and HSE06 on the channel in our DFT code, 2 runs (3 to 12 atoms): 8 to 30 s each on 16 vCPUs (AMD EPYC, Intel Xeon).", "melt, quench and vibrations of the glass with PET-MAD, 6 runs (104 atoms): 1,465 to 3,469 s each on 4 vCPUs (AMD EPYC, Intel Xeon).", "r²SCAN relaxation of the glass in our DFT code, 6 runs (104 atoms): 164 to 480 s each on 16 vCPUs (AMD EPYC).", "levels of the glass in our DFT code, once with HSE06 and twice with dielectric-dependent PBE0, 6 runs (104 atoms): 425 to 805 s each on 16 vCPUs (AMD EPYC, Intel Xeon).", "melt and quench of the film with PET-MAD, 16 runs (119 atoms): 692 to 2,290 s each on 4 vCPUs (AMD EPYC, Intel Xeon).", "relaxation of the sheet on the film with PET-MAD and D3, 16 runs (155 atoms): 461 to 688 s each on 4 vCPUs (AMD EPYC).", "r²SCAN+rVV10 relaxation of the stack in our DFT code, 16 runs (155 atoms): 71 to 231 s each on 16 vCPUs (AMD EPYC, Intel Xeon)."]}